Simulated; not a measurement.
{"formula": "RbZn3(CO3)4", "space_group": "R32", "property": "plasma frequency and Fermi velocity", "method": {"name": "r²SCAN", "program": "The DFT code and BoltzTraP2 26.3.1", "known_error": "In our tests on 28 metals, its plasma frequencies missed the measured ones by 13% in the median and were mostly too high, most of all in the magnets Fe and FeSn, at 1.7 and 2.6 times the measured."}, "notes": ["BoltzTraP2 interpolated the bands from 292 irreducible k-points. The sums over the Fermi surface are at 300 K, without spin–orbit coupling. The plasma frequency is Drude's, unscreened. All electrons are taken to have one mean free path λ, which isn't calculated. Correlations that make electrons heavier are left out.", "These are the figures of the magnetic order that is given, and can change much with that order.", "The remaining notes are on the crystal's structure and ground state.", "Without a U, r²SCAN can turn an insulating oxide or halide with moments into a metal.", "r²SCAN can give a metal moments that are too large, or that the real one lacks, and can choose the wrong order."], "caution": "The crystal's structure or ground state is in some doubt; see the notes after the results.", "structure": {"cell": {"a": 9.555, "c": 8.353}, "sites": [["Rb", "3a", 0, 0, 0], ["Zn", "9d", 0.5443, 0, 0], ["C", "3b", 0, 0, 0.5], ["C", "9e", 0.4575, 0, 0.5], ["O", "9e", 0.5947, 0, 0.5], ["O", "9e", 0.8656, 0, 0.5], ["O", "18f", -0.0007, 0.2071, 0.7849]], "relaxed_in": "r²SCAN", "starting_structure": "a calculated one from the Alexandria database"}, "values": {"plasma_frequency_eV": 1.17, "rms_fermi_velocity_1e5_m_per_s": 1.4, "resistivity_times_mean_free_path_1e-16_ohm_m2": 51.7, "lowest_plasma_frequency_eV": 0.77, "highest_plasma_frequency_eV": 1.33, "resistivity_times_mean_free_path_along_best_axis_1e-16_ohm_m2": 41.7, "resistivity_times_mean_free_path_along_worst_axis_1e-16_ohm_m2": 99.5, "spin_polarisation_of_current_percent": -100}, "ground_state": {"method": "r²SCAN", "program": "dft", "energy_above_hull_meV_per_atom": 84, "magnetic_order": "ferromagnetic", "kind_of_order_is_decided_in_this_method": false}, "notes_on_the_results": {"notes": ["The plasma frequency is 1.33 eV in the ab plane and 0.77 along c, with a root mean square of 1.17.", "The resistivity times λ is 41.7 × 10⁻¹⁶ Ω m² in the ab plane and 99.5 along c, with a harmonic mean of 51.7.", "The mean plasma frequency is 0.02 eV for the majority spin and 1.17 eV for the minority spin, which add in squares. In these sums the two spins have 0.00 and 0.30 states per eV and atom. With one relaxation time, the current's spin polarisation is 100%, in favour of the minority spin.", "The remaining notes are on the crystal's structure and ground state.", "The magnetic order is undecided, since the lowest states are too close to rank with confidence.", "The ground state's Fermi level lies about 0.2 eV below a gap of about 4.8 eV, with 1 hole between them for every 20 atoms. A functional without exact exchange, or a high symmetry, can spread out a carrier that the real crystal traps."]}, "run_times": {"this_property": ["r²SCAN single point with band energies, 5 runs (20 atoms, 448 k-points, spin-polarised): from 31 s (bands at 47 k-points) to 91 s (bands at 320 k-points) on 16 vCPUs (Intel Xeon), summing to 5.5 min.", "BoltzTraP2, band interpolation and Boltzmann transport, 3 runs (20 atoms, 7 bands): from 3 s (47 irreducible k-points) to 5 s (292 irreducible k-points) on 4 vCPUs (AMD EPYC), summing to 13 s.", "Together these used 90 vCPU-minutes."]}}